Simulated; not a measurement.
{"formula": "Co2AuGe4", "space_group": "R-3m", "property": "plasma frequency and Fermi velocity", "method": {"name": "r²SCAN", "program": "The DFT code and BoltzTraP2 26.3.1", "known_error": "In our tests on 28 metals, its plasma frequencies missed the measured ones by 13% in the median and were mostly too high, most of all in the magnets Fe and FeSn, at 1.7 and 2.6 times the measured."}, "notes": ["BoltzTraP2 interpolated the bands from 264 irreducible k-points. The sums over the Fermi surface are at 300 K, without spin–orbit coupling. The plasma frequency is Drude's, unscreened. All electrons are taken to have one mean free path λ, which isn't calculated. Correlations that make electrons heavier are left out.", "The remaining notes are on the crystal's structure and ground state.", "r²SCAN puts the magnetic metals Cr, Fe and Co too low in energy beside many of their compounds, so one that has been made can seem unstable, most of all where that element is among its competing phases."], "structure": {"cell": {"a": 3.812, "c": 25.642}, "sites": [["Co", "6c", 0, 0, 0.1013], ["Au", "3a", 0, 0, 0], ["Ge", "6c", 0, 0, 0.1963], ["Ge", "6c", 0, 0, 0.3965]], "relaxed_in": "r²SCAN", "starting_structure": "a calculated one from the Alexandria database"}, "values": {"plasma_frequency_eV": 5.31, "rms_fermi_velocity_1e5_m_per_s": 6.28, "resistivity_times_mean_free_path_1e-16_ohm_m2": 11.2, "lowest_plasma_frequency_eV": 3.04, "highest_plasma_frequency_eV": 6.14, "resistivity_times_mean_free_path_along_best_axis_1e-16_ohm_m2": 8.47, "resistivity_times_mean_free_path_along_worst_axis_1e-16_ohm_m2": 32.1}, "ground_state": {"method": "r²SCAN", "program": "dft", "energy_above_hull_meV_per_atom": 47, "magnetic_order": "none"}, "notes_on_the_results": {"notes": ["The plasma frequency is 6.14 eV in the ab plane and 3.04 along c, with a root mean square of 5.31. On their own k-mesh, these sums have 0.42 states per eV and atom at the Fermi level.", "The resistivity times λ is 8.47 × 10⁻¹⁶ Ω m² in the ab plane and 32.1 along c, with a harmonic mean of 11.2."]}, "run_times": {"this_property": ["r²SCAN single point with band energies (7 atoms, 400 k-points, bands at 80 k-points): 12 s on 4 vCPUs (AMD EPYC).", "r²SCAN single point with band energies, 2 runs (7 atoms, 400 k-points): 7 s (bands at 320 k-points) and 9 s (bands at 264 k-points) on 16 vCPUs (AMD EPYC).", "BoltzTraP2, band interpolation and Boltzmann transport, 2 runs (7 atoms, 6 bands): 6 s (80 irreducible k-points) and 6 s (264 irreducible k-points) on 4 vCPUs (Intel Xeon).", "Together these used 5.9 vCPU-minutes."]}}